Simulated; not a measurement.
{"formula": "TlCuThSe3", "space_group": "Cmcm", "property": "point defect", "of": {"defect": "Se vacancy", "site": ["Se", "8f", 0, 0.367, 0.5664]}, "method": {"name": "DD-RSH-CAM supercell at one k-point, with the atoms held where r²SCAN+rVV10 left them after a search in PBEsol, and corrected for its size", "program": "VASP 6.6.1, with our DFT code for the band gap and the permittivities, our DFT code for the step to the valence-band top, and pydefect 0.10.1 for the correction", "known_error": "Seven anion vacancies' levels were 0.2 eV from measured ones on average. Any check of this hybrid's levels against measurement, here or in the notes, used r²SCAN's step from the supercell's highest filled level to the valence-band top. None was repeated with the hybrid's own step, which is used here. That step is calculated in our DFT code, and is taken to be the same in VASP."}, "notes": ["Charges from +2 to −4 were calculated, in a supercell of 48 atoms whose images lie 9.5 Å apart. There, at one mean-value k-point, away from Γ, VASP relaxed 21 defect structures with PBEsol, and then, with r²SCAN+rVV10, the best at each charge that the defect held. A relaxation stops, often at its first step in the second functional, once it is predicted to gain under 4 meV more in the first or 8 meV in the second, and that gain is counted. One that runs out of steps may have up to 50 meV left. The size correction (after Kumagai and Oba) uses a static permittivity of 15 to 21 by axis. Of two sites it is on the one that is lowest at a charge of +2, by 0.01 eV in PBEsol. Its other charges were started only there, and on another site its levels may differ.", "The remaining notes are on the crystal's structure and ground state.", "r²SCAN+rVV10 puts Cu's and Ag's filled d levels too high, so such a compound's gap is typically 0.6 to 1.1 eV too narrow, and can close."], "caution": "Some of these results are doubtful; see the notes after them.", "values": {"host_band_gap_eV": 2.34, "stable_charges": [2, 1, 0, -2], "transition_levels": [{"charges": "+2/+1", "above_valence_band_eV": 1.28, "below_conduction_band_eV": 1.06}, {"charges": "+1/0", "above_valence_band_eV": 1.58, "below_conduction_band_eV": 0.77}, {"charges": "0/-2", "above_valence_band_eV": 2.21, "below_conduction_band_eV": 0.13}]}, "structure": {"cell": {"a": 4.173, "b": 14.232, "c": 10.887}, "sites": [["Tl", "4c", 0, 0.2518, 0.25], ["Cu", "4c", 0, 0.5343, 0.25], ["Th", "4a", 0, 0, 0], ["Se", "4c", 0, 0.9328, 0.25], ["Se", "8f", 0, 0.367, 0.5664]], "relaxed_in": "r²SCAN+rVV10", "starting_structure": "a measured one from the Crystallography Open Database"}, "ground_state": {"method": "r²SCAN+rVV10", "program": "our DFT code", "energy_above_hull_meV_per_atom": 0, "magnetic_order": "none"}, "notes_on_the_results": {"notes": ["VASP then ran DD-RSH-CAM on six of the defect's structures and on the perfect cell, with the atoms held. Those are the states that were stable in r²SCAN or might become so, and the hybrid hasn't tested any other charge. The valence-band top is the perfect cell's highest level, moved by DD-RSH-CAM's own step from its k-point to the true top, and the gap of 2.3 eV is DD-RSH-CAM's by our DFT code. These values leave out spin–orbit coupling, which narrows the ground state's gap by 0.02 eV. The step from the perfect cell's highest filled level to the valence-band top is 0.12 eV, by two DD-RSH-CAM runs in our DFT code on r²SCAN+rVV10's structures: the perfect supercell at its one k-point, and the crystal's own cell on a k-mesh. Having only one k-point shifts that level, usually downwards through the exact exchange, and counting the step from it cancels that error. DD-RSH-CAM's share of exact exchange falls from 100% at short range to 13% at long range, which is the inverse of the crystal's electronic permittivity, and is half way between at 0.4 Å. Where a band edge is made of f levels, DD-RSH-CAM's gap can be far too wide. In our tests of CeO₂ and ThO₂, whose f shells are empty, it is 5.0 and 7.3 eV, where HSE06 gives 3.6 and 6.1. In our tests DD-RSH-CAM gives Cu₂O its measured gap, but makes those of CuCl, CuBr and CuI 0.5 to 0.8 eV too wide.", "As the Fermi level rises through the gap, the defect's charge goes from +2 to +1, then 0, then −2. (+2/+1) lies 1.28 eV above the valence-band top and 1.06 eV below the conduction-band bottom. (+1/0) lies 1.58 eV above the valence-band top and 0.77 eV below the conduction-band bottom. (0/−2) lies 2.21 eV above the valence-band top and 0.13 eV below the conduction-band bottom. It takes more than one electron at once (negative U), and there the charge −1 lies 0.10 eV higher.", "Counting from the valence-band top, the study from r²SCAN+rVV10's energies, in HSE06's gap of 2.3 eV, has (+2/+1) at 0.96 eV; (+1/0) at 1.18 eV; (0/−2) at 2.04 eV. That puts (+2/+1) 1.30 eV, (+1/0) 1.08 eV and (0/−2) 0.22 eV below HSE06's conduction-band bottom.", "At a charge of +2, its nearest Cu (at first 2.44 Å away) moves about 0.55 Å outwards, and its 2 nearest Th (at first 2.91 Å away) move about 0.25 Å outwards. At a charge of +1, with one unpaired electron and 65% of the atoms' spin on two Th and one Cu, its nearest Cu (at first 2.44 Å away) moves about 0.05 Å outwards, and its 2 nearest Th (at first 2.91 Å away) move about 0.1 Å outwards. At a charge of 0, its nearest Cu (at first 2.44 Å away) moves about 0.55 Å inwards, and its 2 nearest Th (at first 2.91 Å away) move by under 0.05 Å on average. At a charge of −2, with two unpaired electrons and 71% of the atoms' spin on one Tl and two Th, one Tl atom nearby moves 3.0 Å, into the empty site, and then has 1 Cu at 2.73 Å, 2 Th at 3.16 to 3.25 Å and 2 Tl at 3.21 to 3.33 Å.", "Much of the conduction-band bottom lies on Th, whose 5f levels r²SCAN+rVV10 misplaces, so the defect's levels are less sure than usual. That near the conduction-band bottom, and at so high a charge, (0/−2) may not lie in the gap at all, given the error of the correction for the cell's size.", "Each charge's spin was chosen at a k-point that splits degenerate levels, and in PBEsol unless another came close there, so a higher one may be the true one. At a charge of −2 it has in effect become Tl on Se's site beside a vacancy of Tl. No barrier to that change was calculated, so a plain vacancy may persist, with other levels. Only the nearest neighbours are listed, so longer bonds may be left out.", "In r²SCAN another spin lay about as low at a charge of −2. The hybrid wasn't run with that spin, so such a charge may be more stable than it seems here."]}, "run_times": {"this_property": ["Our DFT code, r²SCAN DFPT permittivity and Born charges with their ground state (12 atoms, 81 k-points, further k-points of its own for the field's response): 39 s on 16 vCPUs (AMD EPYC).", "Our DFT code, RPA@r²SCAN dielectric matrix at one q-point with its ground state (12 atoms, 3 k-points, 1,349 empty bands, 150 eV screening cutoff): 39 s on 16 vCPUs (Intel Xeon).", "Our DFT code, DD-RSH-CAM single point (12 atoms, 48 k-points): 2.1 min on 16 vCPUs (AMD EPYC).", "Our DFT code, DD-RSH-CAM's screened stand-in single point with band energies (12 atoms, 48 k-points, bands at 2 k-points): 4.9 min on 16 vCPUs (Intel Xeon).", "Our DFT code, r²SCAN single point, 2 runs (12 atoms): 15 s (48 k-points) and 26 s (144 k-points) on 4 vCPUs (AMD EPYC).", "Our DFT code, r²SCAN single point with band energies (12 atoms, 48 k-points, bands at 52 k-points): 11 s on 16 vCPUs (AMD EPYC).", "Our DFT code, r²SCAN single point with band energies (12 atoms, 48 k-points, bands at 16 k-points): 23 s on 4 vCPUs (AMD EPYC).", "Our DFT code, HSE06 single point with band energies (12 atoms, 48 k-points, bands at 2 k-points): 3.6 min on 16 vCPUs (Intel Xeon).", "Our DFT code, r²SCAN single point with band energies (12 atoms, 81 k-points, bands at 4 k-points): 17 s on 4 vCPUs (Intel Xeon).", "Our DFT code, r²SCAN DFPT Γ-point phonons, permittivity and Born charges with their ground state (12 atoms, 81 k-points, further k-points of its own for the field's response): 50 s on 16 vCPUs (AMD EPYC).", "pydefect, finite-size charge corrections, 30 runs: 1 to 3 s each on 4 vCPUs, summing to 57 s.", "Our DFT code, DD-RSH-CAM single point of the perfect supercell for the step to the valence-band top (48 atoms, 1 k-point): 66 s on 16 vCPUs (Intel Xeon).", "Our DFT code, DD-RSH-CAM single point with band edges for the step to the valence-band top (12 atoms, 72 k-points): 1.7 min on 16 vCPUs (Intel Xeon).", "Its runs, timed or not, include those on the perfect crystal, and the semilocal search for the defect's structures."]}}